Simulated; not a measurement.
{"material": "amorphous SiO₂/largely crystalline HfO₂ with an oxide layer of 50% Nb and 50% Zr", "family": "dipole layers between amorphous silica and largely crystalline hafnia", "design": {"dopant": "Nb", "codopant": "Zr", "share": 50}, "added_cations_1e14_per_cm2": {"Nb": 3.63, "Zr": 3.63}, "method": "Learned potentials made this structure. NEP89 quenched the two films, and PET-MAD relaxed them, and then, with every mass set to 25 u, melted the middle of the stack at 5000 K, held it at 3200 K for 4.5 ps, cooled it to 1400 K in 9 ps and then to 100 K, and relaxed it. r²SCAN at 500 eV (PAW, Γ point, dipole correction) then relaxed it for up to 12 steps, towards 0.12 eV/Å. Atoms tagged 0 stayed where the potentials put them, and those tagged 2 moved as one body. The undoped stacks' and crystalline oxides' values were calculated beforehand in the DFT code, with the same PAW files. A threshold shift is the vacuum step of a blank, which is the same stack with a layer of HfO₂, less this stack's.", "check_against_measurements": "This method missed its check: for six elements, differences between mean shifts were 0.32 V off, where 0.25 was allowed and predicting no change gives 0.44. That supports a large change's direction, and not its size. The other quantities are unchecked. No measured shift was compared for Nb. No measured shift was compared for Zr.", "limits": "There is no silicon channel, gate metal or fixed charge, and the layer was put at the interface by hand. The potentials have no explicit long-range electrostatics. PET-MAD's energies favour large dipoles more than r²SCAN's do, so it probably exaggerates differences between layers. The slab's free faces can set its gap. The melt's height is fixed by an assumed volume for each oxide, which the added thickness mostly repeats.", "note": "This is one small glass. Its step scatters from glass to glass by 0.6 to 1.2 V, depending on the layer, so only the mean of many is a prediction. A state's shares are as the DFT code divides it among the atoms, and another division would give other shares.", "zero_of_the_shifts": "The blank only adds HfO₂ to HfO₂, which should shift nothing, yet its vacuum step lies 0.26 ± 0.05 V from that of the stack with no layer, for an unknown cause. So the zero of these shifts is unsure by about that much, and those from the blank were mostly more negative than the measured ones. This layer's mean shift is negative from the blank and positive from the stack with no layer, so the calculation doesn't show which way it moves a threshold.", "threshold_shift_of_all_cells_V": {"mean": -0.132, "standard_error": 0.067, "cells": 126, "mean_from_the_stack_with_no_layer": 0.133}, "left_out_of_the_mean_because": "the gap was under 0.2 eV", "r2SCAN": {"vacuum_step_hafnia_less_silica_eV": -3.659, "slab_gap_eV": 0.06, "highest_filled_state_shares": {"O": 0.94, "Si": 0.06, "Hf": 0.0, "Zr": 0.0, "Nb": 0.0}, "lowest_empty_state_shares": {"O": 0.33, "Si": 0.0, "Hf": 0.06, "Zr": 0.01, "Nb": 0.6}, "threshold_shift_V": 2.051, "largest_force_left_eV_per_angstrom": 0.113, "dopants": {"Nb": {"effective_coordination_number": 4.76, "oxygen_bond_angstrom": 1.931, "share_of_its_oxygens_on_Si": 0.18, "share_of_its_oxygens_on_Hf": 0.59}, "Zr": {"effective_coordination_number": 4.85, "oxygen_bond_angstrom": 2.058, "share_of_its_oxygens_on_Si": 0.5, "share_of_its_oxygens_on_Hf": 0.44}}, "Si_O_Si_bridges": 42, "oxygens_on_one_Si": 12, "O_O_bonds": 0}, "structure_from_the_learned_potentials": {"cell_angstrom": [10.5, 10.5, 29.0], "elements": "O O O Si O Si O Si O O O Si Si O Si O Si O O Si O O O Si Si O O O Si Si O Si O Si O Si O Si O Si O O Si O Si O O O O Si O O O O O O O O O O Si O Si O Si O O O O O Si O Hf Hf O Hf O O O O O O Hf O Hf Hf O Hf O Hf O O O O O Hf Hf Hf O O Hf O Hf O O O O Hf Hf O O O Hf O O O Hf O O Hf O O O Hf O O O O O O Hf O Hf O O O Hf O O Hf O O Hf O Zr Nb Nb O O Zr Nb O O O Zr O O O O O O O O Nb Zr O O O O O", "tags": "11101001101000111110100100000011100101010110010010110101001111001000111022211212212212111122111211121212112121212212112221222121211121221212122111111111111111111111111111", "positions_angstrom": [[9.318, 9.747, 12.032], [2.262, 3.242, 9.843], [4.664, 0.331, 9.688], [3.048, 6.274, 8.291], [5.852, 5.847, 9.736], [3.704, 4.766, 5.826], [3.866, 1.414, 7.336], [2.981, 1.221, 13.881], [2.086, 0.6, 12.681], [5.513, 8.206, 5.211], [6.522, 3.33, 10.887], [8.765, 9.824, 6.144], [5.03, 0.634, 8.153], [2.208, 0.648, 5.387], [2.35, 9.474, 12.603], [3.825, 9.265, 11.804], [5.622, 7.224, 8.876], [2.591, 9.434, 9.59], [8.416, 1.795, 9.736], [8.962, 6.721, 6.335], [2.822, 9.017, 14.094], [8.94, 5.704, 7.615], [10.147, 10.12, 5.3], [10.211, 8.634, 11.264], [7.987, 1.631, 8.13], [7.657, 6.452, 5.364], [0.04, 3.918, 8.772], [5.44, 9.821, 7.262], [5.764, 9.775, 5.655], [8.961, 4.293, 8.411], [4.486, 0.695, 13.788], [4.131, 9.377, 10.153], [1.57, 2.667, 7.163], [3.611, 1.467, 5.736], [2.461, 5.691, 5.223], [3.616, 4.335, 13.522], [8.666, 0.412, 7.334], [7.924, 2.438, 11.173], [1.766, 6.825, 7.47], [1.166, 10.069, 8.996], [6.324, 6.992, 7.409], [8.25, 4.786, 9.778], [2.233, 4.584, 10.722], [6.371, 1.542, 8.203], [6.106, 6.777, 5.803], [7.583, 1.224, 12.194], [8.414, 3.063, 7.481], [5.112, 5.533, 5.4], [0.928, 1.151, 9.275], [1.471, 6.856, 5.861], [5.554, 8.477, 9.977], [0.021, 9.186, 9.768], [4.819, 0.511, 5.059], [1.423, 3.992, 16.483], [8.879, 8.308, 6.74], [3.325, 4.436, 11.961], [3.632, 4.993, 7.446], [3.628, 3.132, 5.414], [6.235, 6.544, 15.689], [0.83, 4.898, 11.421], [8.202, 10.44, 12.944], [7.199, 5.624, 12.009], [1.202, 9.896, 5.806], [1.726, 8.403, 5.326], [6.849, 4.893, 10.577], [1.096, 9.805, 7.41], [4.09, 7.516, 8.49], [7.354, 10.024, 5.327], [8.949, 3.431, 11.949], [2.69, 5.839, 9.803], [1.2, 2.704, 8.69], [10.402, 6.494, 5.593], [4.145, 9.415, 23.507], [9.402, 9.41, 23.519], [5.292, 0.662, 23.941], [3.14, 9.314, 19.787], [10.101, 5.615, 19.33], [0.366, 2.41, 22.122], [8.045, 0.489, 18.128], [5.617, 5.914, 22.122], [5.288, 4.164, 23.936], [4.75, 8.763, 15.707], [4.141, 5.911, 23.506], [8.148, 2.41, 21.936], [3.302, 2.301, 19.926], [1.483, 0.662, 22.404], [7.207, 6.398, 18.061], [0.652, 7.535, 18.354], [1.509, 9.53, 18.334], [8.274, 6.168, 19.823], [0.369, 9.411, 22.124], [8.143, 5.913, 21.935], [1.804, 0.718, 20.302], [10.252, 0.22, 16.882], [1.83, 4.066, 20.212], [1.478, 7.66, 22.4], [5.884, 4.379, 18.112], [2.981, 2.596, 16.426], [7.115, 7.71, 20.391], [2.852, 0.666, 23.879], [0.396, 0.794, 18.74], [0.045, 7.656, 23.934], [3.344, 5.987, 19.793], [5.288, 7.662, 23.937], [4.219, 7.689, 20.235], [8.201, 5.841, 14.34], [8.106, 0.662, 23.897], [5.507, 7.69, 17.346], [4.142, 2.411, 23.508], [4.298, 0.586, 19.544], [2.891, 5.908, 21.917], [10.017, 6.12, 16.815], [1.479, 4.16, 22.401], [2.897, 9.422, 21.919], [4.417, 4.026, 19.671], [5.623, 9.415, 22.127], [8.102, 2.162, 19.698], [8.326, 8.439, 16.297], [2.848, 4.163, 23.875], [9.4, 2.407, 23.518], [0.363, 5.909, 22.118], [6.606, 0.356, 16.126], [8.103, 7.662, 23.892], [6.733, 4.162, 22.418], [0.045, 4.159, 23.936], [9.508, 0.479, 20.103], [2.895, 2.409, 21.918], [1.976, 5.923, 18.226], [2.849, 7.664, 23.869], [6.291, 9.26, 18.408], [7.986, 9.486, 19.783], [4.141, 0.872, 16.991], [9.397, 5.908, 23.518], [9.881, 2.705, 18.76], [8.102, 4.161, 23.892], [8.152, 9.419, 21.936], [0.769, 4.212, 18.5], [0.049, 0.659, 23.939], [4.689, 6.057, 18.163], [6.737, 0.663, 22.421], [0.22, 5.606, 14.005], [5.622, 2.412, 22.128], [6.732, 7.663, 22.419], [1.665, 7.642, 20.159], [2.788, 9.4, 16.241], [8.537, 10.246, 16.22], [6.288, 5.921, 13.749], [6.882, 0.663, 20.361], [5.244, 4.37, 13.754], [1.328, 5.858, 15.504], [5.84, 0.599, 17.83], [8.842, 0.287, 14.422], [6.973, 9.436, 13.277], [2.041, 2.271, 18.253], [9.651, 5.328, 12.281], [3.051, 2.87, 14.133], [3.022, 5.427, 14.53], [6.384, 2.355, 18.441], [5.221, 7.252, 13.205], [1.167, 8.611, 12.038], [9.576, 7.174, 11.432], [7.367, 4.252, 19.917], [4.56, 3.626, 16.814], [8.188, 5.989, 16.256], [5.104, 9.271, 13.764], [3.75, 8.638, 17.893], [9.361, 8.107, 19.114], [7.632, 4.331, 16.745], [2.276, 0.88, 15.339], [1.502, 7.815, 16.325]]}, "structure_after_r2SCAN": {"cell_angstrom": [10.5, 10.5, 29.0], "elements": "O O O Si O Si O Si O O O Si Si O Si O Si O O Si O O O Si Si O O O Si Si O Si O Si O Si O Si O Si O O Si O Si O O O O Si O O O O O O O O O O Si O Si O Si O O O O O Si O Hf Hf O Hf O O O O O O Hf O Hf Hf O Hf O Hf O O O O O Hf Hf Hf O O Hf O Hf O O O O Hf Hf O O O Hf O O O Hf O O Hf O O O Hf O O O O O O Hf O Hf O O O Hf O O Hf O O Hf O Zr Nb Nb O O Zr Nb O O O Zr O O O O O O O O Nb Zr O O O O O", "tags": "11101001101000111110100100000011100101010110010010110101001111001000111022211212212212111122111211121212112121212212112221222121211121221212122111111111111111111111111111", "positions_angstrom": [[9.297, 9.621, 11.921], [2.305, 3.214, 9.666], [4.67, 0.243, 9.67], [3.048, 6.274, 8.291], [5.814, 5.759, 9.662], [3.704, 4.766, 5.826], [3.866, 1.414, 7.336], [2.988, 1.079, 13.682], [2.079, 0.441, 12.51], [5.513, 8.206, 5.211], [6.506, 3.26, 10.843], [8.765, 9.824, 6.144], [5.03, 0.634, 8.153], [2.208, 0.648, 5.387], [2.333, 9.311, 12.447], [3.813, 9.08, 11.684], [5.635, 7.179, 8.859], [2.562, 9.405, 9.565], [8.426, 1.756, 9.728], [8.962, 6.721, 6.335], [2.805, 8.878, 13.951], [8.94, 5.704, 7.615], [10.147, 10.12, 5.3], [10.192, 8.524, 11.133], [7.987, 1.631, 8.13], [7.657, 6.452, 5.364], [0.04, 3.918, 8.772], [5.44, 9.821, 7.262], [5.764, 9.775, 5.655], [8.961, 4.293, 8.411], [4.491, 0.545, 13.608], [4.128, 9.261, 10.024], [1.496, 2.602, 7.043], [3.611, 1.467, 5.736], [2.461, 5.691, 5.223], [3.651, 4.188, 13.328], [8.666, 0.412, 7.334], [7.896, 2.362, 11.147], [1.766, 6.825, 7.47], [1.155, 10.091, 8.971], [6.324, 6.992, 7.409], [8.262, 4.751, 9.799], [2.246, 4.501, 10.59], [6.371, 1.542, 8.203], [6.106, 6.777, 5.803], [7.538, 1.109, 12.124], [8.414, 3.063, 7.481], [5.112, 5.533, 5.4], [0.901, 1.154, 9.271], [1.471, 6.856, 5.861], [5.613, 8.414, 9.953], [0.014, 9.152, 9.692], [4.819, 0.511, 5.059], [1.464, 3.89, 16.28], [8.879, 8.308, 6.74], [3.386, 4.306, 11.78], [3.632, 4.993, 7.446], [3.628, 3.132, 5.414], [6.244, 6.385, 15.541], [0.865, 4.756, 11.374], [8.184, 10.313, 12.816], [7.169, 5.574, 11.914], [1.202, 9.896, 5.806], [1.726, 8.403, 5.326], [6.812, 4.818, 10.503], [1.096, 9.805, 7.41], [4.09, 7.516, 8.49], [7.354, 10.024, 5.327], [8.904, 3.332, 11.974], [2.673, 5.85, 9.8], [1.179, 2.68, 8.543], [10.402, 6.494, 5.593], [4.258, 9.313, 23.284], [9.515, 9.308, 23.296], [5.405, 0.56, 23.718], [3.238, 9.21, 19.566], [10.196, 5.514, 19.162], [0.479, 2.308, 21.9], [8.064, 0.406, 17.919], [5.73, 5.812, 21.899], [5.401, 4.062, 23.714], [4.785, 8.645, 15.506], [4.254, 5.809, 23.284], [8.261, 2.308, 21.713], [3.376, 2.219, 19.695], [1.596, 0.56, 22.182], [7.267, 6.313, 17.871], [0.727, 7.43, 18.154], [1.605, 9.439, 18.136], [8.35, 6.063, 19.592], [0.482, 9.309, 21.901], [8.256, 5.811, 21.713], [1.89, 0.626, 20.091], [10.256, 0.014, 16.732], [1.907, 3.949, 20.0], [1.591, 7.558, 22.178], [5.952, 4.287, 17.864], [3.022, 2.5, 16.19], [7.208, 7.609, 20.183], [2.965, 0.564, 23.657], [0.492, 0.697, 18.514], [0.158, 7.554, 23.712], [3.431, 5.887, 19.562], [5.4, 7.56, 23.715], [4.312, 7.582, 20.025], [8.2, 5.744, 14.183], [8.219, 0.56, 23.675], [5.581, 7.601, 17.138], [4.255, 2.309, 23.286], [4.379, 0.496, 19.34], [3.004, 5.806, 21.695], [10.084, 6.03, 16.665], [1.592, 4.058, 22.179], [3.01, 9.32, 21.696], [4.491, 3.934, 19.468], [5.736, 9.312, 21.905], [8.176, 2.069, 19.452], [8.266, 8.268, 16.123], [2.961, 4.061, 23.652], [9.513, 2.305, 23.296], [0.476, 5.807, 21.896], [6.635, 0.214, 15.949], [8.216, 7.56, 23.67], [6.846, 4.06, 22.195], [0.158, 4.056, 23.714], [9.588, 0.376, 19.846], [3.008, 2.307, 21.696], [2.05, 5.813, 18.016], [2.962, 7.562, 23.647], [6.347, 9.169, 18.23], [8.066, 9.381, 19.557], [4.185, 0.775, 16.797], [9.51, 5.806, 23.295], [9.952, 2.6, 18.532], [8.215, 4.059, 23.669], [8.265, 9.317, 21.714], [0.827, 4.113, 18.282], [0.162, 0.557, 23.716], [4.752, 5.958, 17.943], [6.85, 0.561, 22.199], [0.199, 5.586, 13.864], [5.735, 2.31, 21.906], [6.845, 7.561, 22.196], [1.765, 7.546, 19.951], [2.839, 9.292, 16.045], [8.538, 10.087, 16.043], [6.265, 5.781, 13.619], [6.973, 0.565, 20.149], [5.272, 4.194, 13.6], [1.366, 5.774, 15.302], [5.876, 0.505, 17.653], [8.864, 0.16, 14.282], [6.992, 9.271, 13.171], [2.107, 2.178, 18.034], [9.654, 5.224, 12.114], [3.067, 2.727, 13.933], [3.036, 5.272, 14.332], [6.444, 2.27, 18.227], [5.152, 7.077, 13.097], [1.123, 8.446, 11.955], [9.546, 7.065, 11.261], [7.439, 4.151, 19.723], [4.602, 3.513, 16.618], [8.262, 5.92, 16.062], [5.101, 9.117, 13.541], [3.82, 8.52, 17.699], [9.432, 8.003, 18.893], [7.707, 4.251, 16.582], [2.304, 0.757, 15.16], [1.551, 7.714, 16.163]]}, "run_times": ["melt and quench of 2 cells with the learned potential PET-MAD, 64 runs (170 atoms): 2,002 to 7,638 s each on 4 vCPUs (AMD EPYC, Intel Xeon).", "r²SCAN relaxation, 128 runs (170 atoms): 120 to 1,322 s each on 16 vCPUs (AMD EPYC, Intel Xeon).", "HSE06 single point, 4 runs (170 atoms): 693 to 792 s each on 16 vCPUs (AMD EPYC)."]}